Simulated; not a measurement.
{"formula": "Ba3PdSn3", "space_group": "C2/m", "property": "Mössbauer parameters", "of": {"nucleus": "119Sn"}, "method": {"name": "r²SCAN", "program": "dft", "known_error": "In our tests its isomer shifts missed 27 measured ones by 0.12 mm/s on average, and its splittings were typically a quarter off, and too large for tin(II)."}, "notes": ["The parameters are for atoms at rest. Velocities are for the γ ray of 23.87 keV. The splitting has the sign of eQVzz, for the excited level's tabulated quadrupole moment Q of −132 mb (Stone, IAEA, INDC(NDS)-0833, 2021). A site's number counts its element's sites in the structure's order.", "The isomer shift is against CaSnO₃ or SnO₂, from the density at the nucleus by a straight line that is fitted to the measured shifts of 27 sites. How well it ranks similar crystals hasn't been tested.", "Spin–orbit coupling is left out, which can move the gradients at and beside Sn. In our tests it moved some heavy elements' by next to nothing, and Bi's in Bi₂Se₃ by over half.", "Where the asymmetry is near 1, the signs and Vzz's axis say little."], "caution": "The crystal's structure or ground state is in some doubt; see the notes after the results.", "structure": {"cell": {"a": 12.488, "b": 4.909, "c": 16.505, "beta": 103.97}, "sites": [["Ba", "4i", -0.0194, 0, 0.3803], ["Ba", "4i", 0.1153, 0, 0.9217], ["Ba", "4i", 0.2158, 0, 0.2335], ["Pd", "4i", 0.3234, 0, 0.6205], ["Sn", "4i", 0.2863, 0, 0.4533], ["Sn", "4i", 0.4064, 0, 0.9243], ["Sn", "4i", 0.4874, 0, 0.7692]], "relaxed_in": "r²SCAN", "starting_structure": "a calculated one from the Alexandria database"}, "values": {"sites": {"Sn1": {"isomer_shift_mm_per_s": 2.02, "quadrupole_splitting_mm_per_s": 1.17, "Vzz_1e21_V_per_m2": -12.5, "asymmetry": 0.9, "Vzz_axis": "at 19° to its shortest bond (to Pd)"}, "Sn2": {"isomer_shift_mm_per_s": 2.04, "quadrupole_splitting_mm_per_s": 1.43, "Vzz_1e21_V_per_m2": 15.0, "asymmetry": 0.98}, "Sn3": {"isomer_shift_mm_per_s": 1.97, "quadrupole_splitting_mm_per_s": -1.45, "Vzz_1e21_V_per_m2": 17.5, "asymmetry": 0.05, "Vzz_axis": "towards a neighbouring Sn"}}, "mean_isomer_shift_mm_per_s": 2.01}, "ground_state": {"method": "r²SCAN", "program": "dft", "energy_above_hull_meV_per_atom": 70, "magnetic_order": "none"}, "notes_on_the_results": {"notes": ["At Sn2 the asymmetry is so near 1 that the quadrupole splitting and Vzz have no sign.", "By Löwdin's projections, Sn1's valence shell holds 1.44 s and 2.80 p electrons, of which the p orbital along the axis of Vzz holds 1.01 electrons, and the two across it 0.90 each on average; Sn2's valence shell holds 1.38 s and 2.92 p electrons, of which the p orbital along the axis of Vzz holds 0.81 electrons, and the two across it 1.05 each on average; Sn3's valence shell holds 1.37 s and 3.02 p electrons, of which the p orbital along the axis of Vzz holds 0.83 electrons, and the two across it 1.10 each on average. These counts move charge from anions to cations, so they compare only between sites with like neighbours, and to about 0.03 electron. In our tests such counts followed large changes of a gradient, but not always those of about 10%. In a few test crystals an s electron was worth about +3.6 mm/s of shift, and a p electron −0.4.", "The remaining notes are on the crystal's structure and ground state.", "The crystal's relaxation moved far from the starting structure."]}, "run_times": {"this_property": ["r²SCAN single point with electric field gradients, 2 runs (14 atoms): 28 s (200 k-points) and 50 s (432 k-points) on 16 vCPUs (Intel Xeon).", "r²SCAN single point (14 atoms, 200 k-points): 40 s on 16 vCPUs (Intel Xeon).", "Together these used 31 vCPU-minutes."]}}